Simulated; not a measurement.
{"series": "recombinative desorption, as the site's atoms change (reaction: F* + H* → HF(g); crystal: Si; face: (001)-2×1; cover of the other sites: Cl; site: the two atoms of one dimer)", "what_changes": "the site's atoms", "about": "These values are gathered from the members' own records, and the series may have further members that aren't given here. A pair of members is compared in the methods that have both. The methods disagree on it if two put it in opposite orders, each by more than any stated margin, and it's otherwise too close to tell if one is within that margin. Signs are counted likewise. A percentage is null where the mean size is within the margin. Agreement between methods doesn't show that they're right.", "quantities": [{"quantity": "the barrier from the lowest earlier minimum on the surface to the saddle, in eV", "methods_and_checks": ["Plane-wave PAW DFT on slabs in VASP 6.6.1, with no zero-point terms. A learned potential proposed the structures, r²SCAN+rVV10 converged them, and any other method is a single point on those. This sort of step missed our check against measurements. Against 6 measured barriers to the desorption of H₂ from Si, Ge and diamond, and of HCl and HBr from Ge, with zero-point terms added and the lowest of our mechanisms for each, r²SCAN+rVV10 was off by 0.33 eV on average (15% of their mean size), and too high in 4. On the same structures the error was 0.34 eV (15%) in HSE06-D3(BJ), 0.43 eV (19%) in rev-vdW-DF2, 0.49 eV (21%) in RPBE. Of 8 differences over 0.3 eV between those cases, r²SCAN+rVV10 had the right sign in 8, and was off by 0.63 eV (39%) on average. Most of the references rest on desorption peaks with an assumed prefactor, and are uncertain by about 15%. The largest misses, on diamond, are each for one mechanism. These checks, and any counts of repeated searches, are from calculations in our DFT code, another code. On our DFT code's structures for 81 cases, VASP's barriers and energies differed from that code's by a mean 0.016 eV in r²SCAN+rVV10 (1.4% of their mean size), by 0.009 eV or less in HSE06-D3(BJ) and RPBE (under 1%), and by 0.031 eV in rev-vdW-DF2 (3%). In the 38 quickest of 64 cases that were repeated whole, r²SCAN+rVV10's values differed by a median 0.013 eV (1%). But three of those searches ended with another path or site, and had values up to fourfold, or 1.5 eV, apart. RPBE has no dispersion term, so can put a state that dispersion binds, as it does a large adsorbed molecule, far too high. The methods' agreement is therefore also counted without it. A value “on a cluster” is a hybrid's on the slab, corrected to the named method on a cluster that is cut from it, and so isn't independent of that hybrid's."], "members": [{"member": "at the two atoms of one dimer (Ge–F and Ge–H)", "r²SCAN+rVV10": 1.75, "HSE06-D3(BJ)": 1.83, "rev-vdW-DF2": 1.57, "RPBE": 1.64, "ωB97M-V on a cluster": 1.96}, {"member": "at the two atoms of one dimer (Si–F and Ge–H)", "r²SCAN+rVV10": 2.48, "HSE06-D3(BJ)": 2.45, "rev-vdW-DF2": 2.23, "RPBE": 2.28, "ωB97M-V on a cluster": 2.59}, {"member": "at the two atoms of one dimer (Si–F and Si–H)", "note": "Its own record lists a doubt. Its saddle is very loose, or another motion's.", "r²SCAN+rVV10": 2.85, "CCSD(T) on a cluster": 2.88, "HSE06-D3(BJ)": 2.73, "rev-vdW-DF2": 2.58, "RPBE": 2.58, "ωB97M-V on a cluster": 2.82}], "agreement": {"margin": 0.03, "all methods but RPBE and ωB97M-V on a cluster and CCSD(T) on a cluster": {"on_each_member's_sign": {"agree": 3, "disagree": 0}, "on_each_pair's_order": {"agree": 3, "disagree": 0}}, "all methods": {"on_each_member's_sign": {"agree": 3, "disagree": 0}, "on_each_pair's_order": {"agree": 3, "disagree": 0}}, "HSE06-D3(BJ) against r²SCAN+rVV10": {"on_each_member's_sign": {"agree": 3, "disagree": 0}, "on_each_pair's_order": {"agree": 3, "disagree": 0}, "mean_difference": -0.0233, "mean_absolute_difference_as_percent_of_the_mean_size": 3.2, "mean_absolute_difference_in_changes_between_members_as_percent_of_their_mean_size": 18.2}, "rev-vdW-DF2 against r²SCAN+rVV10": {"on_each_member's_sign": {"agree": 3, "disagree": 0}, "on_each_pair's_order": {"agree": 3, "disagree": 0}, "mean_difference": -0.233, "mean_absolute_difference_as_percent_of_the_mean_size": 9.9, "mean_absolute_difference_in_changes_between_members_as_percent_of_their_mean_size": 8.2}, "RPBE against r²SCAN+rVV10": {"on_each_member's_sign": {"agree": 3, "disagree": 0}, "on_each_pair's_order": {"agree": 3, "disagree": 0}, "mean_difference": -0.193, "mean_absolute_difference_as_percent_of_the_mean_size": 8.2, "mean_absolute_difference_in_changes_between_members_as_percent_of_their_mean_size": 14.5}, "ωB97M-V on a cluster against r²SCAN+rVV10": {"on_each_member's_sign": {"agree": 3, "disagree": 0}, "on_each_pair's_order": {"agree": 3, "disagree": 0}, "mean_difference": 0.0967, "mean_absolute_difference_as_percent_of_the_mean_size": 4.9, "mean_absolute_difference_in_changes_between_members_as_percent_of_their_mean_size": 21.8}}}, {"quantity": "the largest rise on the whole way from the reactants to the products, any desorption included, in eV", "methods_and_checks": ["Plane-wave PAW DFT on slabs in VASP 6.6.1, with no zero-point terms. A learned potential proposed the structures, r²SCAN+rVV10 converged them, and any other method is a single point on those. This sort of step missed our check against measurements. Against 6 measured barriers to the desorption of H₂ from Si, Ge and diamond, and of HCl and HBr from Ge, with zero-point terms added and the lowest of our mechanisms for each, r²SCAN+rVV10 was off by 0.33 eV on average (15% of their mean size), and too high in 4. On the same structures the error was 0.34 eV (15%) in HSE06-D3(BJ), 0.43 eV (19%) in rev-vdW-DF2, 0.49 eV (21%) in RPBE. Of 8 differences over 0.3 eV between those cases, r²SCAN+rVV10 had the right sign in 8, and was off by 0.63 eV (39%) on average. Most of the references rest on desorption peaks with an assumed prefactor, and are uncertain by about 15%. The largest misses, on diamond, are each for one mechanism. These checks, and any counts of repeated searches, are from calculations in our DFT code, another code. On our DFT code's structures for 81 cases, VASP's barriers and energies differed from that code's by a mean 0.016 eV in r²SCAN+rVV10 (1.4% of their mean size), by 0.009 eV or less in HSE06-D3(BJ) and RPBE (under 1%), and by 0.031 eV in rev-vdW-DF2 (3%). In the 38 quickest of 64 cases that were repeated whole, r²SCAN+rVV10's values differed by a median 0.013 eV (1%). But three of those searches ended with another path or site, and had values up to fourfold, or 1.5 eV, apart. RPBE has no dispersion term, so can put a state that dispersion binds, as it does a large adsorbed molecule, far too high. The methods' agreement is therefore also counted without it. A value “on a cluster” is a hybrid's on the slab, corrected to the named method on a cluster that is cut from it, and so isn't independent of that hybrid's."], "members": [{"member": "at the two atoms of one dimer (Ge–F and Ge–H)", "r²SCAN+rVV10": 1.75, "HSE06-D3(BJ)": 1.83, "rev-vdW-DF2": 1.57, "RPBE": 1.64, "ωB97M-V on a cluster": 1.96}, {"member": "at the two atoms of one dimer (Si–F and Ge–H)", "r²SCAN+rVV10": 2.84, "HSE06-D3(BJ)": 2.65, "rev-vdW-DF2": 2.46, "RPBE": 2.28, "ωB97M-V on a cluster": 2.84}, {"member": "at the two atoms of one dimer (Si–F and Si–H)", "note": "Its own record lists a doubt.", "r²SCAN+rVV10": 3.24, "CCSD(T) on a cluster": 3.12, "HSE06-D3(BJ)": 3.03, "rev-vdW-DF2": 2.92, "RPBE": 2.66, "ωB97M-V on a cluster": 3.23}], "agreement": {"margin": 0.03, "all methods but RPBE and ωB97M-V on a cluster and CCSD(T) on a cluster": {"on_each_member's_sign": {"agree": 3, "disagree": 0}, "on_each_pair's_order": {"agree": 3, "disagree": 0}}, "all methods": {"on_each_member's_sign": {"agree": 3, "disagree": 0}, "on_each_pair's_order": {"agree": 3, "disagree": 0}}, "HSE06-D3(BJ) against r²SCAN+rVV10": {"on_each_member's_sign": {"agree": 3, "disagree": 0}, "on_each_pair's_order": {"agree": 3, "disagree": 0}, "mean_difference": -0.107, "mean_absolute_difference_as_percent_of_the_mean_size": 6.1, "mean_absolute_difference_in_changes_between_members_as_percent_of_their_mean_size": 19.5}, "rev-vdW-DF2 against r²SCAN+rVV10": {"on_each_member's_sign": {"agree": 3, "disagree": 0}, "on_each_pair's_order": {"agree": 3, "disagree": 0}, "mean_difference": -0.293, "mean_absolute_difference_as_percent_of_the_mean_size": 11.2, "mean_absolute_difference_in_changes_between_members_as_percent_of_their_mean_size": 13.4}, "RPBE against r²SCAN+rVV10": {"on_each_member's_sign": {"agree": 3, "disagree": 0}, "on_each_pair's_order": {"agree": 3, "disagree": 0}, "mean_difference": -0.417, "mean_absolute_difference_as_percent_of_the_mean_size": 16.0, "mean_absolute_difference_in_changes_between_members_as_percent_of_their_mean_size": 31.5}, "ωB97M-V on a cluster against r²SCAN+rVV10": {"on_each_member's_sign": {"agree": 3, "disagree": 0}, "on_each_pair's_order": {"agree": 3, "disagree": 0}, "mean_difference": 0.0667, "mean_absolute_difference_as_percent_of_the_mean_size": 2.8, "mean_absolute_difference_in_changes_between_members_as_percent_of_their_mean_size": 14.8}}}, {"quantity": "the reaction energy, in eV", "methods_and_checks": ["Plane-wave PAW DFT on slabs in VASP 6.6.1, with no zero-point terms. A learned potential proposed the structures, r²SCAN+rVV10 converged them, and any other method is a single point on those. This sort of step missed our check against measurements. Against 6 measured barriers to the desorption of H₂ from Si, Ge and diamond, and of HCl and HBr from Ge, with zero-point terms added and the lowest of our mechanisms for each, r²SCAN+rVV10 was off by 0.33 eV on average (15% of their mean size), and too high in 4. On the same structures the error was 0.34 eV (15%) in HSE06-D3(BJ), 0.43 eV (19%) in rev-vdW-DF2, 0.49 eV (21%) in RPBE. Of 8 differences over 0.3 eV between those cases, r²SCAN+rVV10 had the right sign in 8, and was off by 0.63 eV (39%) on average. Most of the references rest on desorption peaks with an assumed prefactor, and are uncertain by about 15%. The largest misses, on diamond, are each for one mechanism. These checks, and any counts of repeated searches, are from calculations in our DFT code, another code. On our DFT code's structures for 81 cases, VASP's barriers and energies differed from that code's by a mean 0.016 eV in r²SCAN+rVV10 (1.4% of their mean size), by 0.009 eV or less in HSE06-D3(BJ) and RPBE (under 1%), and by 0.031 eV in rev-vdW-DF2 (3%). In the 38 quickest of 64 cases that were repeated whole, r²SCAN+rVV10's values differed by a median 0.013 eV (1%). But three of those searches ended with another path or site, and had values up to fourfold, or 1.5 eV, apart. RPBE has no dispersion term, so can put a state that dispersion binds, as it does a large adsorbed molecule, far too high. The methods' agreement is therefore also counted without it. A value “on a cluster” is a hybrid's on the slab, corrected to the named method on a cluster that is cut from it, and so isn't independent of that hybrid's."], "members": [{"member": "at the two atoms of one dimer (Ge–F and Ge–H)", "r²SCAN+rVV10": 1.78, "HSE06-D3(BJ)": 1.62, "rev-vdW-DF2": 1.46, "RPBE": 1.2, "ωB97M-V on a cluster": 1.77}, {"member": "at the two atoms of one dimer (Si–F and Ge–H)", "r²SCAN+rVV10": 2.84, "HSE06-D3(BJ)": 2.65, "rev-vdW-DF2": 2.46, "RPBE": 2.19, "ωB97M-V on a cluster": 2.84}, {"member": "at the two atoms of one dimer (Si–F and Si–H)", "note": "Its own record lists a doubt.", "r²SCAN+rVV10": 3.24, "CCSD(T) on a cluster": 3.12, "HSE06-D3(BJ)": 3.03, "rev-vdW-DF2": 2.92, "RPBE": 2.66, "ωB97M-V on a cluster": 3.23}], "agreement": {"margin": 0.03, "all methods but RPBE and ωB97M-V on a cluster and CCSD(T) on a cluster": {"on_each_member's_sign": {"agree": 3, "disagree": 0}, "on_each_pair's_order": {"agree": 3, "disagree": 0}}, "all methods": {"on_each_member's_sign": {"agree": 3, "disagree": 0}, "on_each_pair's_order": {"agree": 3, "disagree": 0}}, "HSE06-D3(BJ) against r²SCAN+rVV10": {"on_each_member's_sign": {"agree": 3, "disagree": 0}, "on_each_pair's_order": {"agree": 3, "disagree": 0}, "mean_difference": -0.187, "mean_absolute_difference_as_percent_of_the_mean_size": 7.1, "mean_absolute_difference_in_changes_between_members_as_percent_of_their_mean_size": 3.4}, "rev-vdW-DF2 against r²SCAN+rVV10": {"on_each_member's_sign": {"agree": 3, "disagree": 0}, "on_each_pair's_order": {"agree": 3, "disagree": 0}, "mean_difference": -0.34, "mean_absolute_difference_as_percent_of_the_mean_size": 13.0, "mean_absolute_difference_in_changes_between_members_as_percent_of_their_mean_size": 4.1}, "RPBE against r²SCAN+rVV10": {"on_each_member's_sign": {"agree": 3, "disagree": 0}, "on_each_pair's_order": {"agree": 3, "disagree": 0}, "mean_difference": -0.603, "mean_absolute_difference_as_percent_of_the_mean_size": 23.0, "mean_absolute_difference_in_changes_between_members_as_percent_of_their_mean_size": 4.8}, "ωB97M-V on a cluster against r²SCAN+rVV10": {"on_each_member's_sign": {"agree": 3, "disagree": 0}, "on_each_pair's_order": {"agree": 3, "disagree": 0}, "mean_difference": -0.00667, "mean_absolute_difference_as_percent_of_the_mean_size": 0.3, "mean_absolute_difference_in_changes_between_members_as_percent_of_their_mean_size": 0.7}}}]}